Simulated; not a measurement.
{"formula": "Cu5Zn4In", "space_group": "P4/mmm", "property": "relaxed structure and formation energy", "method": {"name": "r²SCAN", "program": "dft", "known_error": "On alloys and other crystals with few anions or none in our tests, it missed measured formation enthalpies by 0.05 eV per atom and volumes by 1.5% on average. Its competing phases and elements may have used any of our builds. Put on one zero, their energies agreed within 0.13 meV per atom in nine of ten, but about one magnetic run in fifty ended in another state."}, "notes": ["A learned potential took the relaxation's first steps, and DFT finished it. No distortion of lower symmetry was looked for, except any that an order of spins or orbitals brings, so the crystal may be unstable against one.", "The hull is built from a list of measured and predicted phases of these elements, in the same method. Most of those were relaxed by a learned potential and then loosely by DFT, which in a few left the potential's cell as it was.", "In our tests the cohesive energies of 22 transition metals missed by 0.4 eV per atom on average, and a compound carries its elements' errors in proportion.", "The states at the Fermi level are averaged over about 0.1 eV.", "A label such as Cu1 counts that element's sites, in the structure's order.", "The formation energy is relative to fcc Cu, hcp Zn and tetragonal In.", "Our list of phases has no other structure of this formula, so none was compared."], "values": {"formation_energy_eV_per_atom": -0.067, "energy_above_hull_meV_per_atom": 35, "cohesive_energy_eV_per_atom": 2.84, "band_gap_eV": 0.0, "states_at_fermi_level_per_eV_per_atom": 0.22, "unenhanced_sommerfeld_coefficient_mJ_per_K2_per_mol_of_atoms": 0.51, "density_g_per_cm3": 8.69, "volume_Å3_per_atom": 13.26, "magnetic_order": "none", "dimensions_of_bonding": 3, "is_polar": false, "nearest_neighbours_Å": {"Cu–Zn": 2.53, "Cu–In": 2.79}, "neighbours": {"Cu1": "8 Zn at 2.53 Å and 2 Cu at 2.81 Å", "Cu2": "8 Zn (4 at 2.53 and 4 at 2.55 Å) and 2 Cu at 2.76 and 2.81 Å", "Cu3": "4 Zn at 2.53 Å, 5 Cu (1 at 2.76 and 4 at 2.99 Å) and 4 In at 2.79 Å", "Zn1": "8 Cu (4 at 2.53 and 4 at 2.55 Å) and 6 Zn (2 at 2.79 and 4 at 2.99 Å)", "Zn2": "8 Cu at 2.53 Å and 1 Zn at 2.79 Å", "In": "8 Cu at 2.79 Å and 4 In at 2.99 Å"}, "shortest_distances_of_other_pairs_Å": {"Zn–In": 3.21}, "lowest_mixture_of_other_formulas": [{"formula": "Cu5Zn8", "space_group": "I-43m", "share_of_atoms": 0.513, "formation_energy_eV_per_atom": -0.126, "structure_is_from": "the Materials Project"}, {"formula": "Cu3Zn", "space_group": "Pm-3m", "share_of_atoms": 0.337, "formation_energy_eV_per_atom": -0.076, "structure_is_by_analogy": true}, {"formula": "CuIn2", "space_group": "Fm-3m", "share_of_atoms": 0.15, "formation_energy_eV_per_atom": -0.078, "structure_is_by_analogy": true}], "energy_above_that_mixture_meV_per_atom": 35}, "structure": {"cell": {"a": 2.995, "c": 14.78}, "sites": [["Cu", "1a", 0, 0, 0], ["Cu", "2g", 0, 0, 0.1899], ["Cu", "2g", 0, 0, 0.3767], ["Zn", "2h", 0.5, 0.5, 0.0942], ["Zn", "2h", 0.5, 0.5, 0.283], ["In", "1d", 0.5, 0.5, 0.5]], "relaxed_in": "r²SCAN", "before_relaxation": {"source": "a calculated one from the Alexandria database", "space_group": "P4/mmm", "cell": {"a": 3.018, "c": 15.231}, "sites": [["Cu", "1a", 0, 0, 0], ["Cu", "2g", 0, 0, 0.1891], ["Cu", "2g", 0, 0, 0.3766], ["Zn", "2h", 0.5, 0.5, 0.094], ["Zn", "2h", 0.5, 0.5, 0.2823], ["In", "1d", 0.5, 0.5, 0.5]]}}, "notes_on_the_results": {"notes": ["The relaxed crystal is itself among the listed phases, one from Alexandria.", "No lower state came from starting with parallel spins."]}, "run_times": {"relaxation_and_ground_state": ["The learned potential PET-MAD, first guess at the structure, which DFT may not use (10 atoms): 13 s on 4 vCPUs (Intel Xeon).", "r²SCAN single point, 5 runs (10 atoms): from 11 s (64 k-points, spin-polarised) to 24 s (676 k-points) on 4 vCPUs (Intel Xeon), summing to 87 s.", "r²SCAN relaxation (10 atoms, 288 k-points, 4 steps): 24 s on 4 vCPUs (Intel Xeon).", "r²SCAN single point with band energies (10 atoms, 324 k-points, bands at 169 k-points): 17 s on 16 vCPUs (Intel Xeon).", "Together these used 13 vCPU-minutes."]}}